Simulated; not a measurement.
{"formula": "CuHg2GaS4", "space_group": "I-4", "property": "point defect", "of": {"defect": "F on S's site"}, "method": {"name": "r²SCAN supercell at one k-point, searched from several starting structures in PBEsol, corrected for its size, and set against HSE06's band edges", "program": "VASP 6.6.1, with our DFT code for the band edges and the permittivity, and pydefect 0.10.1 for the correction", "known_error": "Twenty donors' levels were 0.15 eV from measured ones on average, but the seven deeper than 0.1 eV were 0.4 off and the worst 1.4; formation energies were 0.5 eV off for Schottky and Frenkel pairs, nearly all in halides, and a like calculation of neutral oxygen vacancies was 0.8 eV off."}, "notes": ["Charges from +1 to −1 were calculated, in a supercell of 48 atoms whose images lie 10.5 Å apart. There, at one mean-value k-point, away from Γ, VASP relaxed nine defect structures with PBEsol, and then, with r²SCAN, the best at each charge that the defect held. A relaxation stops, often at its first step in the second functional, once it is predicted to gain under 4 meV more in the first or 8 meV in the second, and that gain is counted. One that runs out of steps may have up to 50 meV left. The size correction (after Kumagai and Oba) uses a static permittivity of 16 to 21 by axis, from our DFT code's perturbation theory with r²SCAN. That functional gives this crystal a direct gap of only 0.18 eV, so the permittivity is a rough one, from a coarse k-mesh that avoids the points of high symmetry.", "F₂ is taken as no richer than at 1000 K and 1 bar, and all else is at 0 K.", "The remaining notes are on the crystal's structure and ground state.", "r²SCAN puts Cu's and Ag's filled d levels too high, so such a compound's gap is typically 0.6 to 1.1 eV too narrow, and can close."], "caution": "Some of these results are doubtful; see the notes after them.", "values": {"host_band_gap_eV": 0.98, "stable_charges": [1, -1], "further_charges_may_be_stable": true, "transition_levels": [{"charges": "+1/-1", "above_valence_band_eV": 0.91, "below_conduction_band_eV": 0.07}], "formation_energy_with_fermi_level_at_valence_band_top_eV": {"+1": 0.19, "-1": 2.0}, "formation_energy_with_fermi_level_in_mid_gap_eV": 0.68, "growth_for_these_energies": {"favours_the_defect": "most", "chemical_potentials_from_elements_at_0_K_eV": {"F": -3.3, "S": -0.48}, "in_equilibrium_with": ["the phases into which the crystal would decompose, in its place", "elemental Hg", "solid HgS from the Materials Project", "solid GaF₃ from the Materials Project", "solid Cu₂GaS₃ from Alexandria"]}}, "structure": {"cell": {"a": 5.661, "c": 10.972}, "sites": [["Cu", "2a", 0, 0, 0], ["Hg", "2b", 0, 0, 0.5], ["Hg", "2c", 0, 0.5, 0.25], ["Ga", "2d", 0, 0.5, 0.75], ["S", "8g", 0.2075, 0.2506, 0.8758]], "relaxed_in": "r²SCAN", "starting_structure": "a calculated one from the Alexandria database"}, "ground_state": {"method": "r²SCAN", "program": "our DFT code", "energy_above_hull_meV_per_atom": 17, "magnetic_order": "none"}, "notes_on_the_results": {"notes": ["Aligned by the mean electrostatic potential, HSE06's valence-band top lies 0.58 eV below r²SCAN's, and its conduction-band bottom 0.21 eV above r²SCAN's, whose gap is 0.19 eV with the supercell's settings. These values leave out spin–orbit coupling, which narrows the ground state's gap by 0.04 eV. Unless it is said below, a deep level stays put while those edges move, so its depth changes by that edge's shift.", "The level (+1/−1) takes more than one electron at once, but there the charge 0 lies 0.07 eV higher by a hydrogen-like estimate, so near that a negative U isn't shown.", "At a charge of +1, it has 1 Ga at 1.83 Å, where S had 1 Cu at 2.29 Å, 1 Ga at 2.30 Å and 2 Hg at 2.57 Å (of which 1 Cu is now 3.35 Å away and 2 Hg are now 3.03 Å away), and lies 0.6 Å off the site. At a charge of −1, it has 1 Ga at 1.84 Å, where S had 1 Cu at 2.29 Å, 1 Ga at 2.30 Å and 2 Hg at 2.57 Å (of which 1 Cu is now 2.53 Å away and 2 Hg are now 2.87 to 2.93 Å away), and lies 1.2 Å off the site, and 2 Hg atoms have moved 0.6 to 0.7 Å towards the defect's site.", "These energies put the crystal 17 meV per atom above its competing phases of other formulas, which is within the functional's error, so it is taken as level with them, which narrows the chemical potentials' range or fixes them.", "The level (+1/−1) lies so near the conduction-band bottom that the charge −1 may not be stable. Only the nearest neighbours are listed, so longer bonds may be left out."]}, "run_times": {"this_property": ["Our DFT code, r²SCAN single point (8 atoms, 4×4×4 k-mesh): 7 s on 4 vCPUs (AMD EPYC).", "Our DFT code, HSE06 single point, 2 runs (8 atoms, 5×5×5 k-mesh): 52 to 75 s each on 16 vCPUs (AMD EPYC).", "Our DFT code, HSE06 single point with band energies (8 atoms, 5×5×5 k-mesh, bands at 3 k-points): 89 s on 16 vCPUs (AMD EPYC).", "Our DFT code, r²SCAN single point with band energies (8 atoms, 5×5×5 k-mesh, bands at 4 k-points): 8 s on 4 vCPUs (AMD EPYC).", "Our DFT code, r²SCAN DFPT permittivity and Born charges with their ground state (8 atoms, 4×4×4 k-mesh): 1.9 min on 16 vCPUs (AMD EPYC).", "Our DFT code, r²SCAN DFPT Γ-point phonons with their ground state (8 atoms, 4×4×4 k-mesh): 7.2 min on 16 vCPUs (AMD EPYC).", "pydefect, finite-size charge corrections, 9 runs: 2 to 3 s each on 4 vCPUs, summing to 22 s.", "Its runs, timed or not, include those on the perfect crystal, and any on an element, but not those behind its hull of competing phases."]}}